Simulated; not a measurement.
{"material": "amorphous Ga₀.₆Ti₀.₄O₁.₀₃N₀.₄₄ on GaN", "family": "amorphous insulators on GaN and silicon carbide", "design": {"channel": "GaN", "host": "Ga", "guest": "Ti", "share": 0.4, "nitrogen": 0.3}, "what": "one cell of amorphous Ga₀.₆Ti₀.₄O₁.₀₃N₀.₄₄", "formula": "Ga29Ti19N21O50", "method": "Quenched from the melt with the learned potential PET-MAD, which also gave the vibrations, and relaxed with its cell in r²SCAN (our DFT code). The gap with vibrations is from one snapshot, so its difference from the gap at rest is noisy. A gap is at Γ. It passes over one filled level for every 20 anions, and up to as many empty ones that are spread over fewer than ten atoms. The optical permittivity is from r²SCAN in VASP.", "check_against_measurements": {"summary": "Barriers for holes were compared with 18 photoemission values from three groups, mostly of simple oxides on GaN. A change of insulator within one group's values was 0.63 eV off, against 1.03 eV for predicting no change, but among the metal oxides alone it was hardly better than predicting no change. Barriers for electrons failed the same check (1.6 eV off, no better than no change), and oxynitrides, the interface's own dipole and the other properties are unchecked.", "properties": {"barrier for holes": {"bar": "missed, with an error in a change of 0.63 eV, where 0.5 was allowed and predicting no change gives 1.03", "least_change_taken_as_resolved": "0.65 eV"}}, "failed": {"barrier for electrons": "an error in a change of 1.63 eV, against a bar of 0.50 and 1.60 for predicting no change"}}, "known_limit": "Against 12 measured cases on GaN and SiC, ten of this method's conduction edges were within about 0.8 eV, as often high as low. MgO's was about 3 eV too low, and that of an oxide of Al and Ti 1.5 eV too high. So a change in the barrier for electrons between insulators was no better than predicting none.", "caveats": ["By our own rule, a cell is partly crystallised if its cations' strongest Bragg peak is over half a perfect crystal's. Glassy ones have 0.15 to 0.4 of it, and some lie between.", "The hybrid's gaps of these glasses can miss those of real films by about 2 eV either way. Silica's is 9.9 eV against a measured 8.9 (Afanas'ev and Stesmans, 2000), and MgO's barriers on GaN are 2.3 eV for holes and 0.1 for electrons, against a measured 1.2 and 2.8 (Supardan and colleagues, 2019)."], "quench_ps": 15.0, "partly_crystallised": false, "density_g_cm3": 4.394, "optical_permittivity_zz": 4.826, "gap_ev": {"r2scan": 2.801, "hse06": 3.804, "dielectric_dependent_pbe0": 4.185, "dielectric_dependent_pbe0_with_vibrations": 3.771}, "cations": {"Ga": {"anions_around": 4.241, "median_bond_angstrom": 1.9}, "Ti": {"anions_around": 5.474, "median_bond_angstrom": 1.985}}, "largest_force_left_ev_angstrom": 0.055, "structure_from_learned_potential": {"lattice_angstrom": [[11.501, 0.0, 0.0], [0.0, 11.501, 0.0], [0.0, 0.0, 11.501]], "sites_fractional": [["O", 0.4941, 0.3632, 0.3267], ["O", 0.28, 0.3961, 0.7548], ["O", 0.6166, 0.5355, 0.18], ["O", 0.7207, 0.9738, 0.946], ["Ga", 0.8737, 0.2866, 0.5543], ["O", 0.5309, 0.3218, 0.087], ["Ga", 0.5771, 0.6756, 0.4507], ["O", 0.533, 0.8814, 0.0845], ["Ga", 0.5888, 0.7413, 0.1706], ["N", 0.8156, 0.7957, 0.8327], ["O", 0.8259, 0.61, 0.6633], ["O", 0.5048, 0.0736, 0.964], ["Ti", 0.8651, 0.0604, 0.1159], ["N", 0.4192, 0.6255, 0.4363], ["Ga", 0.0007, 0.1372, 0.7806], ["O", 0.2456, 0.0425, 0.9976], ["Ga", 0.8307, 0.2479, 0.3203], ["Ga", 0.3171, 0.4922, 0.6329], ["Ga", 0.6779, 0.9205, 0.3287], ["Ga", 0.1603, 0.6966, 0.027], ["Ti", 0.2552, 0.9547, 0.6655], ["O", 0.7807, 0.9972, 0.4371], ["Ti", 0.8332, 0.6433, 0.386], ["Ga", 0.3813, 0.2417, 0.5122], ["O", 0.0562, 0.1151, 0.0632], ["Ga", 0.4984, 0.3123, 0.9192], ["Ti", 0.18, 0.2073, 0.0106], ["O", 0.9368, 0.0009, 0.8366], ["Ga", 0.2387, 0.838, 0.275], ["O", 0.8319, 0.1765, 0.8211], ["O", 0.5809, 0.7074, 0.8373], ["Ga", 0.8297, 0.8162, 0.1428], ["O", 0.2019, 0.3812, 0.0162], ["N", 0.1253, 0.2125, 0.8535], ["O", 0.8274, 0.4444, 0.0611], ["O", 0.7237, 0.3297, 0.2402], ["Ti", 0.8915, 0.9228, 0.5112], ["Ga", 0.9493, 0.8597, 0.9111], ["N", 0.7188, 0.7232, 0.0564], ["N", 0.6267, 0.7346, 0.6027], ["O", 0.2118, 0.8025, 0.6717], ["O", 0.8352, 0.9273, 0.6541], ["Ti", 0.174, 0.458, 0.1621], ["Ga", 0.2771, 0.7237, 0.7997], ["N", 0.3811, 0.8415, 0.8674], ["O", 0.5443, 0.1175, 0.1992], ["O", 0.7459, 0.1612, 0.0672], ["N", 0.7883, 0.3681, 0.6603], ["O", 0.2432, 0.2269, 0.6004], ["O", 0.1994, 0.743, 0.3996], ["N", 0.3875, 0.6373, 0.695], ["Ga", 0.2481, 0.121, 0.2815], ["Ti", 0.5178, 0.8121, 0.7118], ["N", 0.7007, 0.5367, 0.4363], ["O", 0.986, 0.1904, 0.6182], ["O", 0.5731, 0.003, 0.4193], ["O", 0.3804, 0.1497, 0.3741], ["O", 0.1215, 0.0349, 0.6902], ["N", 0.2158, 0.6171, 0.9006], ["Ti", 0.1259, 0.1271, 0.5433], ["Ti", 0.7754, 0.7575, 0.6619], ["Ga", 0.0865, 0.3387, 0.3515], ["Ti", 0.126, 0.9522, 0.0689], ["N", 0.9048, 0.1231, 0.2552], ["Ti", 0.7131, 0.2748, 0.773], ["O", 0.7476, 0.2273, 0.4598], ["Ga", 0.502, 0.5689, 0.8013], ["O", 0.4117, 0.8675, 0.5797], ["O", 0.8509, 0.77, 0.4919], ["N", 0.1584, 0.9841, 0.2428], ["O", 0.3835, 0.3999, 0.5176], ["N", 0.2457, 0.8149, 0.1122], ["N", 0.6039, 0.9372, 0.7559], ["N", 0.9501, 0.9059, 0.0777], ["Ti", 0.4153, 0.9864, 0.451], ["O", 0.3045, 0.2127, 0.1623], ["Ga", 0.4725, 0.5124, 0.0896], ["Ga", 0.6592, 0.1062, 0.5121], ["Ga", 0.6368, 0.4419, 0.3151], ["Ti", 0.7717, 0.0128, 0.7903], ["N", 0.195, 0.4633, 0.348], ["O", 0.257, 0.015, 0.5151], ["Ga", 0.0347, 0.0602, 0.32], ["Ti", 0.6814, 0.8092, 0.9169], ["O", 0.8554, 0.6709, 0.2289], ["Ga", 0.7233, 0.3234, 0.0695], ["O", 0.5439, 0.2389, 0.7792], ["Ga", 0.7692, 0.5759, 0.1083], ["O", 0.1038, 0.5944, 0.136], ["N", 0.742, 0.9533, 0.1836], ["O", 0.9354, 0.338, 0.4131], ["Ga", 0.2781, 0.4702, 0.9035], ["Ti", 0.7161, 0.5057, 0.6131], ["O", 0.6727, 0.3415, 0.9137], ["Ga", 0.3651, 0.4805, 0.3619], ["O", 0.9703, 0.5859, 0.42], ["N", 0.3528, 0.0675, 0.7504], ["Ti", 0.3216, 0.7083, 0.5368], ["O", 0.0694, 0.3435, 0.1923], ["O", 0.2053, 0.588, 0.5617], ["Ti", 0.4589, 0.2454, 0.2092], ["O", 0.4606, 0.6746, 0.0991], ["Ga", 0.5183, 0.0885, 0.7247], ["O", 0.3787, 0.899, 0.3346], ["O", 0.4957, 0.1389, 0.565], ["O", 0.5921, 0.4845, 0.7018], ["Ga", 0.3705, 0.0054, 0.9018], ["N", 0.1331, 0.1851, 0.3865], ["Ga", 0.1286, 0.5958, 0.4161], ["Ga", 0.3911, 0.8022, 0.0298], ["O", 0.3434, 0.2413, 0.9143], ["O", 0.1039, 0.8293, 0.9358], ["O", 0.35, 0.4768, 0.1887], ["Ti", 0.2656, 0.2255, 0.7757], ["O", 0.6968, 0.1191, 0.6712], ["N", 0.6414, 0.7618, 0.3259], ["N", 0.448, 0.4748, 0.9269], ["O", 0.0269, 0.9919, 0.4687], ["Ti", 0.6088, 0.0327, 0.0738]]}, "structure_after_r2scan": {"lattice_angstrom": [[11.425, -0.205, -0.072], [-0.205, 11.496, -0.071], [-0.072, -0.071, 11.588]], "sites_fractional": [["O", 0.4948, 0.3629, 0.3263], ["O", 0.2805, 0.3952, 0.754], ["O", 0.6172, 0.5381, 0.1822], ["O", 0.7186, 0.9757, 0.9467], ["Ga", 0.877, 0.2868, 0.5559], ["O", 0.5356, 0.323, 0.0856], ["Ga", 0.5817, 0.6786, 0.4503], ["O", 0.5334, 0.8812, 0.089], ["Ga", 0.5887, 0.7425, 0.1725], ["N", 0.8102, 0.7975, 0.8335], ["O", 0.8254, 0.6126, 0.6614], ["O", 0.5026, 0.0711, 0.9677], ["Ti", 0.8686, 0.0678, 0.1139], ["N", 0.4209, 0.6266, 0.4358], ["Ga", 0.0019, 0.1329, 0.7758], ["O", 0.243, 0.0389, 0.9936], ["Ga", 0.8298, 0.2495, 0.3221], ["Ga", 0.316, 0.4909, 0.6315], ["Ga", 0.6783, 0.9264, 0.3277], ["Ga", 0.1573, 0.6917, 0.0241], ["Ti", 0.2493, 0.9499, 0.662], ["O", 0.7834, 0.0026, 0.4386], ["Ti", 0.833, 0.6498, 0.3869], ["Ga", 0.3829, 0.2414, 0.5103], ["O", 0.0597, 0.117, 0.0645], ["Ga", 0.503, 0.3155, 0.9179], ["Ti", 0.184, 0.2038, 0.0071], ["O", 0.9348, 0.0023, 0.8407], ["Ga", 0.2351, 0.837, 0.2739], ["O", 0.8348, 0.1778, 0.8208], ["O", 0.5804, 0.7099, 0.8346], ["Ga", 0.829, 0.8228, 0.1462], ["O", 0.2024, 0.377, 0.0162], ["N", 0.1292, 0.2081, 0.8497], ["O", 0.8282, 0.4515, 0.0652], ["O", 0.7261, 0.3333, 0.2423], ["Ti", 0.8901, 0.9288, 0.5158], ["Ga", 0.9457, 0.8612, 0.9131], ["N", 0.7174, 0.7254, 0.0575], ["N", 0.6264, 0.7409, 0.6029], ["O", 0.2089, 0.7977, 0.6753], ["O", 0.8323, 0.9309, 0.6577], ["Ti", 0.1719, 0.4549, 0.1615], ["Ga", 0.2777, 0.7183, 0.7986], ["N", 0.3809, 0.8362, 0.8733], ["O", 0.5477, 0.1199, 0.201], ["O", 0.7481, 0.1649, 0.0672], ["N", 0.7913, 0.3672, 0.6608], ["O", 0.2474, 0.222, 0.6018], ["O", 0.2015, 0.7408, 0.3993], ["N", 0.3885, 0.6364, 0.6952], ["Ga", 0.2492, 0.1199, 0.2803], ["Ti", 0.5154, 0.8108, 0.7098], ["N", 0.6998, 0.5419, 0.4377], ["O", 0.9856, 0.1857, 0.6153], ["O", 0.5728, 0.0016, 0.4216], ["O", 0.3825, 0.1473, 0.3741], ["O", 0.1143, 0.0275, 0.6824], ["N", 0.2154, 0.6124, 0.9005], ["Ti", 0.1262, 0.1241, 0.5407], ["Ti", 0.7759, 0.7596, 0.6653], ["Ga", 0.0889, 0.3349, 0.3516], ["Ti", 0.1271, 0.9485, 0.0692], ["N", 0.9065, 0.1301, 0.254], ["Ti", 0.7168, 0.2742, 0.774], ["O", 0.7461, 0.2299, 0.4598], ["Ga", 0.5021, 0.5679, 0.7997], ["O", 0.4078, 0.8632, 0.5781], ["O", 0.8515, 0.7745, 0.4961], ["N", 0.1554, 0.9813, 0.2418], ["O", 0.3807, 0.3995, 0.5155], ["N", 0.2428, 0.8137, 0.1121], ["N", 0.5994, 0.9409, 0.7556], ["N", 0.9482, 0.9122, 0.0759], ["Ti", 0.4132, 0.9867, 0.4507], ["O", 0.3071, 0.2093, 0.1611], ["Ga", 0.472, 0.5119, 0.0897], ["Ga", 0.6573, 0.1089, 0.5147], ["Ga", 0.6388, 0.4443, 0.315], ["Ti", 0.7684, 0.0146, 0.7924], ["N", 0.1952, 0.4646, 0.3455], ["O", 0.256, 0.0117, 0.5139], ["Ga", 0.0328, 0.0597, 0.3163], ["Ti", 0.6776, 0.8101, 0.9209], ["O", 0.8567, 0.6789, 0.2312], ["Ga", 0.7248, 0.3265, 0.0713], ["O", 0.5446, 0.2383, 0.779], ["Ga", 0.7689, 0.5813, 0.1114], ["O", 0.1038, 0.589, 0.1334], ["N", 0.7431, 0.9585, 0.1837], ["O", 0.94, 0.3376, 0.4172], ["Ga", 0.2774, 0.4674, 0.9037], ["Ti", 0.7183, 0.5024, 0.6128], ["O", 0.6776, 0.3423, 0.9139], ["Ga", 0.3654, 0.4793, 0.3602], ["O", 0.9672, 0.5891, 0.4198], ["N", 0.349, 0.0618, 0.7519], ["Ti", 0.323, 0.7076, 0.5304], ["O", 0.0638, 0.3427, 0.1944], ["O", 0.206, 0.5846, 0.5589], ["Ti", 0.4629, 0.2458, 0.2065], ["O", 0.4572, 0.6731, 0.1021], ["Ga", 0.5145, 0.0875, 0.7238], ["O", 0.3777, 0.8998, 0.3325], ["O", 0.4934, 0.1378, 0.5654], ["O", 0.5936, 0.4862, 0.7005], ["Ga", 0.3684, 0.9987, 0.9011], ["N", 0.137, 0.1834, 0.3857], ["Ga", 0.1266, 0.5925, 0.415], ["Ga", 0.39, 0.7998, 0.0334], ["O", 0.3469, 0.2411, 0.9134], ["O", 0.098, 0.8234, 0.9397], ["O", 0.3509, 0.472, 0.1887], ["Ti", 0.2697, 0.2238, 0.7746], ["O", 0.697, 0.1206, 0.6718], ["N", 0.645, 0.7655, 0.3259], ["N", 0.4504, 0.4752, 0.9266], ["O", 0.0274, 0.9889, 0.462], ["Ti", 0.6092, 0.0352, 0.0748]]}, "run_times": ["r²SCAN and HSE06 on the channel's crystal in our DFT code (4 atoms): 11 s on 16 vCPUs (Intel Xeon).", "melt, quench and vibrations of the glass with PET-MAD, 6 runs (119 atoms): 2,695 to 4,196 s each on 4 vCPUs (AMD EPYC).", "r²SCAN relaxation of the glass in our DFT code, 6 runs (119 atoms): 353 to 992 s each on 16 vCPUs (Intel Xeon).", "levels of the glass in our DFT code, once with HSE06 and twice with dielectric-dependent PBE0, 6 runs (119 atoms): 657 to 933 s each on 16 vCPUs (Intel Xeon).", "melt and quench of the insulator on the channel with PET-MAD, 10 runs (300 atoms): 1,339 to 2,531 s each on 16 vCPUs (AMD EPYC).", "r²SCAN relaxation of the stack in our DFT code, 10 runs (390 atoms): 458 to 1,403 s each on 16 vCPUs (Intel Xeon)."]}